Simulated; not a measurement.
{"formula": "Ca3Mg2Ga4", "space_group": "C2/m", "property": "plasma frequency and Fermi velocity", "method": {"name": "r²SCAN", "program": "The DFT code and BoltzTraP2 26.3.1", "known_error": "In our tests on 28 metals, its plasma frequencies missed the measured ones by 13% in the median and were mostly too high, most of all in the magnets Fe and FeSn, at 1.7 and 2.6 times the measured."}, "notes": ["BoltzTraP2 interpolated the bands from 845 irreducible k-points. The sums over the Fermi surface are at 300 K, without spin–orbit coupling. The plasma frequency is Drude's, unscreened. All electrons are taken to have one mean free path λ, which isn't calculated. Correlations that make electrons heavier are left out."], "values": {"plasma_frequency_eV": 3.48, "rms_fermi_velocity_1e5_m_per_s": 5.42, "resistivity_times_mean_free_path_1e-16_ohm_m2": 23.5, "lowest_plasma_frequency_eV": 2.86, "highest_plasma_frequency_eV": 3.86, "resistivity_times_mean_free_path_along_best_axis_1e-16_ohm_m2": 20.4, "resistivity_times_mean_free_path_along_worst_axis_1e-16_ohm_m2": 32.8}, "structure": {"cell": {"a": 11.595, "b": 4.465, "c": 8.865, "beta": 109.56}, "sites": [["Ca", "2a", 0, 0, 0], ["Ca", "4i", 0.3758, 0, 0.3057], ["Mg", "4i", 0.3236, 0, 0.6557], ["Ga", "4i", 0.075, 0, 0.4196], ["Ga", "4i", 0.2684, 0, 0.9366]], "relaxed_in": "r²SCAN", "starting_structure": "a calculated one from the Alexandria database"}, "ground_state": {"method": "r²SCAN", "program": "dft", "energy_above_hull_meV_per_atom": 40, "magnetic_order": "none"}, "notes_on_the_results": {"notes": ["The plasma frequency is 3.86 eV at 12° from a, 3.63 along b and 2.86 at 12° from the normal to the ab plane, with a root mean square of 3.48. On their own k-mesh, these sums have 0.38 states per eV and atom at the Fermi level.", "The resistivity times λ is 20.4 × 10⁻¹⁶ Ω m² along b, 20.8 at 2° from a and 32.8 at 2° from the normal to the ab plane, with a harmonic mean of 23.5."]}, "run_times": {"this_property": ["r²SCAN single point with band energies, 5 runs (9 atoms, 240 k-points): from 10 s (bands at 109 k-points) to 19 s (bands at 320 k-points) on 16 vCPUs (AMD EPYC), summing to 79 s.", "BoltzTraP2, band interpolation and Boltzmann transport, 3 runs (9 atoms, 5 bands): from 3 s (109 irreducible k-points) to 8 s (845 irreducible k-points) on 4 vCPUs (AMD EPYC), summing to 15 s.", "Together these used 22 vCPU-minutes."]}}